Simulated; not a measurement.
{"formula": "Pr4NS3Cl3", "space_group": "P6_3mc", "property": "Pockels effect", "method": {"name": "r²SCAN perturbation theory for χ⁽²⁾, the Raman tensors, the Born charges and the vibrations at Γ, in a clamped cell at 0 K and at low optical frequency", "program": "Our DFT code, with our own scripts for combining those by Veithen, Gonze and Ghosez's formula", "known_error": "In our tests on ten bulk crystals with gaps over 1.5 eV in r²SCAN, a main entry was typically 16% from the measured one and 0.6 to 1.3 times it, but three or four times off against films of AlN and GaN, and other entries were rougher."}, "notes": ["r is in Voigt's notation, with x along a and z along c. Symmetry gives the entries that aren't listed, and all change sign in the inverted crystal.", "Each largest value is over all polarisations of the light and directions of the field. The field's sense, which isn't given, is the one that makes r positive, and its parts' signs follow that.", "A field E changes the refractive index n by −n³rE/2.", "The tests that give the known error had no compound of Pr.", "The remaining notes are on the crystal's structure and ground state.", "Pr is calculated as trivalent, with its 4f electrons held in the core, so their moment and levels are left out. Its PAW file is pslibrary's, regenerated with an added f projector that was set by agreement with VASP.", "The gap in r²SCAN is usually too narrow, but the 4f levels that are left out, above all Pr's and Tb's, can really lie inside a wide gap, and make the real one narrower still."], "values": {"largest_r_pm_per_V": 4.56, "largest_n3r_pm_per_V": 60.2, "largest_n3r_over_the_permittivity_along_the_field_pm_per_V": 3.52, "of_the_largest_r": {"light_polarised": "along c", "field": "along c", "electrons_part_pm_per_V": 1.85, "ions_part_pm_per_V": 2.71, "clamped_permittivity_along_the_field": 17.1, "vibrations_that_give_most": [{"frequency_cm-1": 195, "part_pm_per_V": 1.89, "kinetic_energy": "83% on S and 11% on Pr"}, {"frequency_cm-1": 465, "part_pm_per_V": 0.94, "kinetic_energy": "96% on N"}]}, "r_pm_per_V": {"r33": -4.56, "r13": 0.77, "r51": 0.22}, "electrons_parts_pm_per_V": {"r33": -1.85, "r13": 0.4, "r51": 0.37}, "ions_parts_pm_per_V": {"r33": -2.71, "r13": 0.36, "r51": -0.15}, "refractive_indices_for_light_polarised": {"across c": 2.263, "along c": 2.363}}, "structure": {"cell": {"a": 9.407, "c": 6.938}, "sites": [["Pr", "2b", "1/3", "2/3", 0], ["Pr", "6c", 0.2014, 0.7986, 0.4639], ["N", "2b", "1/3", "2/3", 0.3438], ["S", "6c", 0.4682, 0.5318, 0.743], ["Cl", "6c", 0.1312, 0.8688, 0.0729]], "relaxed_in": "r²SCAN", "starting_structure": "a measured one from the Crystallography Open Database"}, "ground_state": {"method": "r²SCAN", "program": "our DFT code", "energy_above_hull_meV_per_atom": 0, "magnetic_order_without_4f_moments": "none"}, "notes_on_the_results": {"notes": ["The electrons' response keeps r²SCAN's own gap, which is about 3.4 eV on its k-mesh, though a mesh can miss the band edges. The cell is clamped, as above its acoustic resonances, so the part that a piezoelectric strain adds is left out.", "The product n³r is largest for about the same light and field as r.", "The ratio of n³r to the clamped permittivity along the field is largest for about the same light and field as r."]}, "run_times": {"this_property": ["Our DFT code, r²SCAN DFPT Raman tensors and χ⁽²⁾ with their ground state (22 atoms, 12 k-points, 96-point k-mesh for the field's response in a reduced basis): 30 min on 16 vCPUs (Intel Xeon).", "Our DFT code, r²SCAN DFPT Γ-point phonons, permittivity and Born charges with their ground state (22 atoms, 36 k-points, 6×6×6 k-mesh for the field's response in a reduced basis): 17 min on 16 vCPUs (Intel Xeon).", "Together these used 12 vCPU-hours."]}}